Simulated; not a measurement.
{"formula": "Rb3K2IrO6", "space_group": "C2/m", "property": "magnetic ground state among collinear orders", "method": {"name": "r²SCAN", "program": "The DFT code, and the DFT code for spin–orbit coupling, in r²SCAN's locally collinear form", "known_error": "On oxides and halides that come out as metals without a U in our tests, it told rightly whether a magnet has a net moment or is an antiferromagnet in 25 of 44, and gave moments to 32 of 38 that have no magnetic order. Its competing phases and elements may have used any of our builds. Put on one zero, their energies agreed within 0.13 meV per atom in nine of ten, but about one magnetic run in fifty ended in another state."}, "notes": ["The moments are spins alone, and a site's is that within a sphere whose radius is about 0.4 of its atom's shortest bond. That holds only a third to three quarters of a 4d or 5d ion's spin.", "A label such as O1 counts that element's sites, in the structure's order.", "The values with spin–orbit coupling rest on a further run, with no atom moved and the spins started along c. All the others leave it out.", "The polarisation is averaged over about 0.1 eV.", "Without a U, r²SCAN can turn an insulating oxide or halide with moments into a metal.", "The magnetic orders were compared without spin–orbit coupling, which is strong on Ir, and can change which is lowest.", "r²SCAN can give a metal moments that are too large, or that the real one lacks, and can choose the wrong order."], "caution": "Some of these results are doubtful; see the notes after them.", "structure": {"cell": {"a": 6.421, "b": 10.982, "c": 6.429, "beta": 109.86}, "sites": [["Rb", "2a", 0, 0, 0], ["Rb", "4g", 0, 0.3278, 0], ["K", "4h", 0, 0.166, 0.5], ["Ir", "2d", 0, 0.5, 0.5], ["O", "4i", 0.3178, 0, 0.6859], ["O", "8j", 0.1853, 0.3764, 0.6827]], "relaxed_in": "r²SCAN", "starting_structure": "a calculated one from the Alexandria database"}, "values": {"magnetic_order": "ferromagnetic", "kind_of_order_is_decided_in_this_method": true, "net_moment_μB_per_formula_unit": 2.0, "magnetisation_T": 0.11, "site_moments_μB": {"Ir": 0.78, "O1": 0.17, "O2": 0.1}, "spin_polarisation_at_fermi_level_percent": 100, "whole_band_gap_of_the_insulating_spin_eV": 1.21, "with_spin_orbit": {"sizes_of_spin_moments_μB": {"Ir": 0.68, "O": {"from": 0.1, "to": 0.15}}, "net_spin_moment_μB_per_formula_unit": 1.78}, "without_it_on_the_same_k_points": {"sizes_of_spin_moments_μB": {"Ir": 0.79, "O": {"from": 0.09, "to": 0.19}}, "net_spin_moment_μB_per_formula_unit": 2.0}, "list_of_orders": [{"order": "parallel spins", "energy_meV_per_magnetic_atom": 0}, {"order": "spins opposed in all of the Ir–Ir pairs at 6.36 Å and none at 6.42 Å", "energy_meV_per_magnetic_atom": 8.4}, {"order": "spins opposed in half of the Ir–Ir pairs at 6.36 Å and all at 6.42 Å", "energy_meV_per_magnetic_atom": 11.7}, {"order": "spins opposed in 1/4 of the Ir–Ir pairs at 6.36 Å and 1/4 at 6.42 Å", "energy_meV_per_magnetic_atom": 13.3}]}, "ground_state": {"method": "r²SCAN", "program": "The DFT code, and the DFT code for spin–orbit coupling, in r²SCAN's locally collinear form", "energy_above_hull_meV_per_atom": 0}, "notes_on_the_results": {"notes": ["By their coarse meshes of k-points, the list's energies can be several meV off.", "This is the lowest state found from eight collinear starts. The list's distances and energies, per Ir, are from rougher runs with fewer k-points, on the structure relaxed from parallel spins. With the two compared states relaxed and with the full k-points, the best other state (spins opposed in none of the pairs at 6.36 Å and half at 6.42 Å) lies 5.9 meV per Ir higher. The list leaves out further states, from +15.6 up.", "It is a half-metal, with its gap in the minority spin.", "Spin–orbit coupling takes the ground state's density of states at the Fermi level from 0.59 to 0.27 per eV per atom. So large a change may come from a sharp peak, and is then unreliable. The states vary steeply with energy near the Fermi level, so their average can be far from the density at that level itself.", "The spins' common axis was held where it started, and another may be lower in energy.", "With spin–orbit coupling, Ir's spin density can point many ways within each atom, and r²SCAN has no unique form for that. The run with it takes the locally collinear form, which follows the spin's direction at each point. The gap and Ir's spin can depend strongly on that choice, and on the code. The projected form, which is the DFT code's default and takes only the spin along one axis, tends to give narrower gaps, and the multicollinear form wider ones. None is known to be the most accurate.", "The integral of the spin density's size, whatever its direction, is 1.99 μB per formula unit with the coupling and 2.10 without it."]}}